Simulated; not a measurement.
{"formula": "IrSn2", "space_group": "Fm-3m", "property": "relaxed structure and ground state", "method": {"name": "vdW-DF3-opt2", "program": "VASP 6.6.1", "in_general": "The crystal is relaxed with density functional theory in VASP, a plane-wave PAW code, using vdW-DF3-opt2, a nonlocal van der Waals functional, with spin. DFT starts from a learned potential's guess (PET-MAD or PET-OMat) where that lies near the starting structure, and from the starting structure too where the guess goes far. A few collinear magnetic orders are tried wherever a moment survives, and the relaxation keeps the starting symmetry unless such an order lowers it. All this is at 0 K, for perfectly ordered crystals, without zero-point energy, spin–orbit coupling or a Hubbard U. VASP gives the energies, forces and stresses, and our own optimiser moves the atoms and the cell, with the stress corrected for the finite cutoff."}, "structure": {"cell": {"a": 6.395}, "sites": [["Ir", "4a", 0, 0, 0], ["Sn", "8c", 0.25, 0.25, 0.25]], "relaxed_in": "vdW-DF3-opt2", "starting_structure": "a measured one from the Crystallography Open Database", "before_relaxation": {"space_group": "Fm-3m", "cell": {"a": 6.338}, "sites": [["Ir", "4a", 0, 0, 0], ["Sn", "8c", 0.25, 0.25, 0.25]]}}, "values": {"volume_Å3_per_atom": 21.8, "density_g_per_cm3": 10.91, "formation_energy_eV_per_atom": -0.25, "band_gap_eV": 0.0, "magnetic_order": "none"}, "measured": ["Measured at an unlisted temperature: a = 6.338 Å (Wyckoff, Crystal Structures, volume 1, 1963; COD 9009019). The relaxed volume is 2.7% larger."], "notes_on_the_results": {"notes": ["Relaxed IrSn₂: space group Fm-3m, 3 atoms in the primitive cell, 21.80 Å³ per atom, 10.91 g/cm³", "Neighbours: Ir has 8 Sn at 2.77 Å [cube]. Sn has 4 Ir at 2.77 Å and 6 Sn at 3.20 Å.", "Formation energy: −0.250 eV per atom, from fcc Ir (space group Fm-3m) and white Sn (space group I4_1/amd; vdW-DF3-opt2 puts this form 13 meV per atom lower than grey Sn).", "Magnetism: no moments. No lower state came from starting with parallel spins.", "Band gap (vdW-DF3-opt2): none, so it is a metal. The density of states at the Fermi level, averaged over about 0.1 eV, is 0.49 per eV per atom."]}, "run_times": {"this_calculation": ["VASP, vdW-DF3-opt2 single point, 3 runs (3 atoms, light settings): from 15 s (4×4×4 k-mesh, spin-polarised) to 53 s (7×7×7 k-mesh) on 16 vCPUs, summing to 91 s.", "The learned potential PET-OMat, finite-difference Hessian to precondition DFT's relaxation, 2 runs (3 atoms): 6 to 8 s each on 4 vCPUs (Intel Xeon).", "VASP, vdW-DF3-opt2 relaxation, 2 runs (3 atoms, 3 steps): 72 s (7×7×7 k-mesh) and 90 s (12×12×12 k-mesh) on 16 vCPUs (AMD EPYC).", "VASP, vdW-DF3-opt2 single point with band energies (3 atoms, 9×9×9 k-mesh, bands at 72 k-points): 33 s on 16 vCPUs (AMD EPYC).", "Together these used 77 vCPU-minutes."]}}